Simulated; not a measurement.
{"formula": "HfMoCu", "space_group": "P4/nmm", "property": "relaxed structure and formation energy", "method": {"name": "r²SCAN", "program": "dft", "known_error": "On alloys and other crystals with few anions or none in our tests, it missed measured formation enthalpies by 0.05 eV per atom and volumes by 1.5% on average. Its competing phases and elements may have used any of our builds. Put on one zero, their energies agreed within 0.13 meV per atom in nine of ten, but about one magnetic run in fifty ended in another state."}, "notes": ["A learned potential took the relaxation's first steps, and DFT finished it. No distortion of lower symmetry was looked for, except any that an order of spins or orbitals brings, so the crystal may be unstable against one.", "The values with spin–orbit coupling rest on a further run, with no atom moved. All the others leave it out.", "The hull is built from a list of measured and predicted phases of these elements, in the same method. Most of those were relaxed by a learned potential and then loosely by DFT, which in a few left the potential's cell as it was.", "In our tests the cohesive energies of 22 transition metals missed by 0.4 eV per atom on average, and a compound carries its elements' errors in proportion.", "The states at the Fermi level are averaged over about 0.1 eV.", "The formation energy is relative to hcp Hf, bcc Mo and fcc Cu.", "Our list of phases has no other structure of this formula, so none was compared."], "values": {"formation_energy_eV_per_atom": -0.157, "energy_above_hull_meV_per_atom": 17, "cohesive_energy_eV_per_atom": 5.45, "band_gap_eV": 0.0, "states_at_fermi_level_per_eV_per_atom": 0.42, "unenhanced_sommerfeld_coefficient_mJ_per_K2_per_mol_of_atoms": 1.0, "density_g_per_cm3": 11.61, "volume_Å3_per_atom": 16.11, "magnetic_order": "none", "formation_energy_with_spin_orbit_eV_per_atom": -0.16, "band_gap_with_spin_orbit_eV": 0.0, "states_at_fermi_level_with_spin_orbit_per_eV_per_atom": 0.43, "dimensions_of_bonding": 3, "is_polar": false, "nearest_neighbours_Å": {"Cu–Cu": 2.6, "Mo–Mo": 2.73, "Hf–Cu": 2.75}, "neighbours": {"Hf": "5 Cu (1 at 2.75 and 4 at 2.76 Å), 5 Mo (4 at 2.87 and 1 at 3.21 Å) and 4 Hf at 3.24 Å", "Mo": "8 Mo (4 at 2.73 and 4 at 3.24 Å), 5 Hf (4 at 2.87 and 1 at 3.21 Å) and 1 Cu at 3.26 Å", "Cu": "4 Cu at 2.60 Å, 5 Hf (1 at 2.75 and 4 at 2.76 Å) and 1 Mo at 3.26 Å [4 more Cu at 3.24 Å]"}, "lowest_mixture_of_other_formulas": [{"formula": "HfMo2", "space_group": "Fd-3m", "share_of_atoms": 0.5, "formation_energy_eV_per_atom": -0.166, "structure_is_from": "the Materials Project"}, {"formula": "Hf7Cu10", "space_group": "Cmce", "share_of_atoms": 0.293, "formation_energy_eV_per_atom": -0.19, "structure_is_from": "the Materials Project"}, {"formula": "Hf2Cu7", "space_group": "C2/m", "share_of_atoms": 0.207, "formation_energy_eV_per_atom": -0.168, "structure_is_by_analogy": true}], "energy_above_that_mixture_meV_per_atom": 17}, "structure": {"origin_choice": 2, "cell": {"a": 3.238, "c": 9.218}, "sites": [["Hf", "2c", 0.25, 0.25, 0.2325], ["Mo", "2c", 0.25, 0.25, 0.5804], ["Cu", "2c", 0.25, 0.25, 0.9338]], "relaxed_in": "r²SCAN", "before_relaxation": {"source": "a calculated one from the Alexandria database", "space_group": "P4/nmm", "origin_choice": 2, "cell": {"a": 3.263, "c": 9.251}, "sites": [["Hf", "2c", 0.25, 0.25, 0.2344], ["Mo", "2c", 0.25, 0.25, 0.5811], ["Cu", "2c", 0.25, 0.25, 0.9331]]}}, "notes_on_the_results": {"notes": ["No lower state came from starting with parallel spins."]}, "run_times": {"relaxation_and_ground_state": ["The learned potential PET-MAD, first guess at the structure, which DFT may not use (6 atoms): 15 s on 4 vCPUs (Intel Xeon).", "r²SCAN single point, 5 runs (6 atoms): from 7 s (324 k-points, light settings) to 13 s (324 k-points, spin-polarised, light settings) on 4 vCPUs (AMD EPYC), summing to 55 s.", "r²SCAN relaxation (6 atoms, 384 k-points, 6 steps): 18 s on 4 vCPUs (AMD EPYC).", "r²SCAN single point with band energies (6 atoms, 432 k-points, bands at 205 k-points): 15 s on 4 vCPUs (AMD EPYC).", "r²SCAN single point with density of states (6 atoms, 200 k-points, 1,600-point k-mesh for the density of states): 11 s on 4 vCPUs (AMD EPYC).", "r²SCAN+SOC single point with density of states (6 atoms, 200 k-points, 1,600-point k-mesh for the density of states): 15 s on 16 vCPUs (AMD EPYC).", "Together these used 12 vCPU-minutes."]}}